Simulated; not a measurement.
{"series": "Capture at the levels of Ca_Hf–N_O in monoclinic HfO₂", "what_changes": "the charge", "about": "These values are gathered from the members' own records, and the series may have further members that aren't given here. A pair of members is compared in the methods that have both. The methods disagree on it if two put it in opposite orders, each by more than any stated margin, and it's otherwise too close to tell if one is within that margin. Signs are counted likewise. A percentage is null where the mean size is within the margin. Agreement between methods doesn't show that they're right.", "quantities": [{"quantity": "the level above the valence band, in eV", "methods_and_checks": ["DFT, in supercells of 120 to 224 sites, with the screened hybrid HSE06, r²SCAN with 1/ε∞ of exact exchange (DD-r²SCAN), the middle-range hybrid HISS and plain r²SCAN. Each has its own band edges and its own curves, along the line between the two charges' minima. A small v is a vacancy. HSE06's levels passed their lab check, missing 55 measured ones, mostly in Si, Ge and GaN, by 0.13 eV on average (10% of the gap), while HISS's and r²SCAN's failed it. HSE06's differences within a host missed by 0.14 eV, nearly their own mean size, its only three in oxides were about 0.4 eV too shallow, and no gate oxide or silicon nitride was checked."], "members": [{"member": "(+3/+2)", "note": "It lies on site 2 of O's 2 kinds (3 Hf at a mean 2.08 Å in the crystal). Its own record has further notes. In Ca_Hf–N_O(+3), N has left its site. In Ca_Hf–N_O(+2), N has left its site.", "HSE06": 0.86, "DD-r²SCAN": 1.12, "HISS": 1.22, "r²SCAN": 0.15}, {"member": "(+1/0)", "note": "It lies on site 2 of O's 2 kinds (3 Hf at a mean 2.08 Å in the crystal). Its own record has further notes. In Ca_Hf–N_O(+1), N has left its site. In Ca_Hf–N_O(0), N has left its site.", "HSE06": 2.06, "DD-r²SCAN": 2.53, "HISS": 2.65, "r²SCAN": 1.27}, {"member": "(0/-1)", "note": "It lies on site 2 of O's 2 kinds (3 Hf at a mean 2.08 Å in the crystal). -1 is never the stable charge. Its own record has further notes. In Ca_Hf–N_O(-1), N has left its site.", "HSE06": 2.49, "DD-r²SCAN": 2.99, "r²SCAN": 1.69}], "agreement": {"margin": 0.03, "all methods": {"on_each_member's_sign": {"disagree": 0}, "on_each_pair's_order": {"disagree": 0}}, "DD-r²SCAN against HSE06": {"on_each_member's_sign": {"disagree": 0}, "on_each_pair's_order": {"disagree": 0}, "mean_difference": 0.41, "mean_absolute_difference_as_percent_of_the_mean_size": 22.7, "mean_absolute_difference_in_changes_between_members_as_percent_of_their_mean_size": 14.7}, "r²SCAN against HSE06": {"on_each_member's_sign": {"disagree": 0}, "on_each_pair's_order": {"disagree": 0}, "mean_difference": -0.767, "mean_absolute_difference_as_percent_of_the_mean_size": 42.5, "mean_absolute_difference_in_changes_between_members_as_percent_of_their_mean_size": 5.5}, "HISS against HSE06": {"on_each_member's_sign": {"disagree": 0}, "on_each_pair's_order": {"disagree": 0}, "mean_difference": 0.475, "mean_absolute_difference_as_percent_of_the_mean_size": 32.5, "mean_absolute_difference_in_changes_between_members_as_percent_of_their_mean_size": 19.2}}}, {"quantity": "the mean of the two charges' relaxation energies, in eV", "methods_and_checks": ["DFT, in supercells of 120 to 224 sites, with the screened hybrid HSE06, r²SCAN with 1/ε∞ of exact exchange (DD-r²SCAN), the middle-range hybrid HISS and plain r²SCAN. Each has its own band edges and its own curves, along the line between the two charges' minima. A small v is a vacancy. These missed their lab check: 20 in HSE06, mostly in GaN, were too large by 0.17 eV on average (53% of their mean), as an offset and not a factor, though changes within a host were good to 28%."], "members": [{"member": "(+3/+2)", "note": "It lies on site 2 of O's 2 kinds (3 Hf at a mean 2.08 Å in the crystal). Its own record has further notes. In Ca_Hf–N_O(+3), N has left its site. In Ca_Hf–N_O(+2), N has left its site.", "HSE06": 1.36, "DD-r²SCAN": 1.41, "HISS": 1.51, "r²SCAN": 1.11}, {"member": "(+1/0)", "note": "It lies on site 2 of O's 2 kinds (3 Hf at a mean 2.08 Å in the crystal). Its own record has further notes. In Ca_Hf–N_O(+1), N has left its site. In Ca_Hf–N_O(0), N has left its site. r²SCAN's rests on an extended curve.", "HSE06": 1.59, "DD-r²SCAN": 1.65, "HISS": 1.71, "r²SCAN": 1.45}, {"member": "(0/-1)", "note": "It lies on site 2 of O's 2 kinds (3 Hf at a mean 2.08 Å in the crystal). -1 is never the stable charge. Its own record has further notes. In Ca_Hf–N_O(-1), N has left its site.", "HSE06": 1.45, "DD-r²SCAN": 1.36, "r²SCAN": 1.35}], "agreement": {"margin": 0.03, "all methods": {"on_each_member's_sign": {"disagree": 0}}, "DD-r²SCAN against HSE06": {"on_each_member's_sign": {"disagree": 0}, "mean_difference": 0.00667, "mean_absolute_difference_as_percent_of_the_mean_size": 4.5, "mean_absolute_difference_in_changes_between_members_as_percent_of_their_mean_size": 65.2}, "r²SCAN against HSE06": {"on_each_member's_sign": {"disagree": 0}, "on_each_pair's_order": {"disagree": 0}, "mean_difference": -0.163, "mean_absolute_difference_as_percent_of_the_mean_size": 11.1, "mean_absolute_difference_in_changes_between_members_as_percent_of_their_mean_size": 65.2}, "HISS against HSE06": {"on_each_member's_sign": {"disagree": 0}, "on_each_pair's_order": {"disagree": 0}, "mean_difference": 0.135, "mean_absolute_difference_as_percent_of_the_mean_size": 9.2, "mean_absolute_difference_in_changes_between_members_as_percent_of_their_mean_size": 13.0}}}, {"quantity": "the classical barrier to capturing an electron, in eV, where the level is in the gap and the curves give one under 2.5", "methods_and_checks": ["DFT, in supercells of 120 to 224 sites, with the screened hybrid HSE06, r²SCAN with 1/ε∞ of exact exchange (DD-r²SCAN), the middle-range hybrid HISS and plain r²SCAN. Each has its own band edges and its own curves, along the line between the two charges' minima. A small v is a vacancy. These missed their lab check: half of 16 in HSE06 were 0.12 to 2.3 eV where the measured activation energy is under 0.09, so a high one doesn't show that the real capture is slow."], "members": [{"member": "(+3/+2)", "note": "It lies on site 2 of O's 2 kinds (3 Hf at a mean 2.08 Å in the crystal). Its own record has further notes. In Ca_Hf–N_O(+3), N has left its site. In Ca_Hf–N_O(+2), N has left its site. HSE06's rests on an extended curve."}, {"member": "(+1/0)", "note": "It lies on site 2 of O's 2 kinds (3 Hf at a mean 2.08 Å in the crystal). Its own record has further notes. In Ca_Hf–N_O(+1), N has left its site. In Ca_Hf–N_O(0), N has left its site. HSE06's is not found, as the level stops moving."}, {"member": "(0/-1)", "note": "It lies on site 2 of O's 2 kinds (3 Hf at a mean 2.08 Å in the crystal). -1 is never the stable charge. Its own record has further notes. In Ca_Hf–N_O(-1), N has left its site."}]}, {"quantity": "the classical barrier to capturing a hole, in eV, where the level is in the gap and the curves give one under 2.5", "methods_and_checks": ["DFT, in supercells of 120 to 224 sites, with the screened hybrid HSE06, r²SCAN with 1/ε∞ of exact exchange (DD-r²SCAN), the middle-range hybrid HISS and plain r²SCAN. Each has its own band edges and its own curves, along the line between the two charges' minima. A small v is a vacancy. These missed their lab check: half of 16 in HSE06 were 0.12 to 2.3 eV where the measured activation energy is under 0.09, so a high one doesn't show that the real capture is slow."], "members": [{"member": "(+3/+2)", "note": "It lies on site 2 of O's 2 kinds (3 Hf at a mean 2.08 Å in the crystal). Its own record has further notes. In Ca_Hf–N_O(+3), N has left its site. In Ca_Hf–N_O(+2), N has left its site.", "HSE06": 0.04, "DD-r²SCAN": 0.01, "HISS": 0.01}, {"member": "(+1/0)", "note": "It lies on site 2 of O's 2 kinds (3 Hf at a mean 2.08 Å in the crystal). Its own record has further notes. In Ca_Hf–N_O(+1), N has left its site. In Ca_Hf–N_O(0), N has left its site. HSE06's, DD-r²SCAN's and r²SCAN's rest on an extended curve.", "HSE06": 0.03, "r²SCAN": 0.01}, {"member": "(0/-1)", "note": "It lies on site 2 of O's 2 kinds (3 Hf at a mean 2.08 Å in the crystal). -1 is never the stable charge. Its own record has further notes. In Ca_Hf–N_O(-1), N has left its site. HSE06's, DD-r²SCAN's and r²SCAN's rest on an extended curve.", "r²SCAN": 0.01}]}]}